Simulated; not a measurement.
{"formula": "YSnBi2", "space_group": "P4/mmm", "property": "Mössbauer parameters", "of": {"nucleus": "119Sn"}, "method": {"name": "r²SCAN+rVV10", "program": "dft", "known_error": "In our tests its isomer shifts missed 27 measured ones by 0.12 mm/s on average, and its splittings were typically a quarter off, and too large for tin(II)."}, "notes": ["The parameters are for atoms at rest. Velocities are for the γ ray of 23.87 keV. The splitting has the sign of eQVzz, for the excited level's tabulated quadrupole moment Q of −132 mb (Stone, IAEA, INDC(NDS)-0833, 2021).", "The isomer shift is against CaSnO₃ or SnO₂, from the density at the nucleus by a straight line that is fitted to the measured shifts of 27 sites. How well it ranks similar crystals hasn't been tested.", "Spin–orbit coupling is left out, which can move the gradients at and beside Sn and Bi. In our tests it moved some heavy elements' by next to nothing, and Bi's in Bi₂Se₃ by over half."], "structure": {"cell": {"a": 4.227, "c": 6.45}, "sites": [["Y", "1a", 0, 0, 0], ["Sn", "1b", 0, 0, 0.5], ["Bi", "2h", 0.5, 0.5, 0.243]], "relaxed_in": "r²SCAN+rVV10", "starting_structure": "a calculated one from the Alexandria database"}, "values": {"sites": {"Sn": {"isomer_shift_mm_per_s": 2.86, "quadrupole_splitting_mm_per_s": 3.04, "Vzz_1e21_V_per_m2": -36.6, "asymmetry": 0, "Vzz_axis": "along c (towards a neighbouring Y)"}}}, "ground_state": {"method": "r²SCAN+rVV10", "program": "dft", "energy_above_hull_meV_per_atom": 147, "magnetic_order": "none"}, "notes_on_the_results": {"notes": ["By Löwdin's projections, Sn's valence shell holds 1.69 s and 2.29 p electrons, of which the p orbital along the axis of Vzz holds 1.04 electrons, and the two across it 0.62 each on average. These counts move charge from anions to cations, so they compare only between sites with like neighbours, and to about 0.03 electron. In our tests such counts followed large changes of a gradient, but not always those of about 10%. In a few test crystals an s electron was worth about +3.6 mm/s of shift, and a p electron −0.4."]}, "run_times": {"this_property": ["r²SCAN+rVV10 single point with electric field gradients, 2 runs (4 atoms): 9 s (3,528 k-points) and 16 s (8,664 k-points) on 16 vCPUs (AMD EPYC).", "r²SCAN+rVV10 single point (4 atoms, 1,792 k-points): 29 s on 4 vCPUs (AMD EPYC).", "Together these used 8.6 vCPU-minutes."]}}